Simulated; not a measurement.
{"formula": "NaBr", "space_group": "Fm-3m", "property": "the electronic and static permittivities, Born charges and optical vibrations at Γ", "method": {"name": "the dielectric response, starting from the crystal as relaxed in BLYP", "program": "our DFT code", "run_in": "BLYP", "as_run": ["Our DFT code calculated the response to a field and the vibrations at Γ by perturbation theory in BLYP, for the relaxed crystal."], "by_quantity": ["birefringence: BLYP, of the electrons alone, at long wavelengths; in size", "refractive index: BLYP, of the electrons alone, at long wavelengths"], "in_general": "Perturbation theory gives the electronic permittivity and, except in most magnets, the Born charges. Where it can't take the ground state's functional, another stands in. Harmonic vibrations give the ions' part. Against measurements, r²SCAN's electronic permittivity was typically 5% off (HSE06's 2%), at worst 31% high or 66% low, and the top frequency 3%. Across 120 crystals, r²SCAN's static permittivity was typically 4% off below 20, and 21% above. Our DFT code gives the electrons' response and force constants. A repeat uses VASP. Our own scripts take slopes where runs give only forces or Berry phases, impose symmetry and sum rules, find the modes, and apply Gonze and Lee's formulas."}, "notes": ["Our DFT code calculated the response to a field and the vibrations at Γ by perturbation theory in BLYP, for the relaxed crystal."], "structure": {"cell": {"a": 6.125}, "sites": [["Na", "4a", 0, 0, 0], ["Br", "4b", 0.5, 0.5, 0.5]], "relaxed_in": "BLYP", "starting_structure": "a measured one from the Crystallography Open Database"}, "values": {"electronic_permittivity": 2.74, "static_permittivity": 8.4, "refractive_index": 1.656, "birefringence": 0, "lowest_optical_vibration_at_Γ_in_cm⁻¹": 106, "highest_vibration_at_Γ_without_the_longitudinal_shift_in_cm⁻¹": 106, "highest_vibration_at_Γ_with_the_longitudinal_shift_in_cm⁻¹": 186}, "notes_on_the_results": {"notes": ["Electronic permittivity ε∞, with the ions held: 2.74. Well below the gap and above the vibrations, the mean gives a refractive index of 1.656.", "Born charges in e, as means over directions: Na +1.16, Br −1.16.", "Static permittivity, with the ions free and the cell held: 8.41. The ions' part comes from the vibration at 106 cm⁻¹, whose kinetic energy is 78% Na and 22% Br.", "Optical vibrations at Γ, without the longitudinal shift, in cm⁻¹: 106* (×3). Those marked * are infrared-active. With the field that a long polar wave brings, the highest frequency in any direction is 186 cm⁻¹."]}, "run_times": {"this_calculation": ["Our DFT code, BLYP DFPT Γ-point phonons, permittivity and Born charges with their ground state (2 atoms, 6×6×6 k-mesh, 6×6×6 k-mesh for the field's response in a reduced basis): 11 s on 4 vCPUs (Intel Xeon)."]}}